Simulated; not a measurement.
{"property": "adsorption energy", "adsorbate": "SiH3", "adsorbate_name": "silyl radical", "adsorbate_formula": "H3Si", "surface": "bare Ru(0001)", "series": ["Adsorption of SiHx on bare Ru(0001), changing the number of H", "Adsorption of SiH3 on the close-packed faces of bare metals, changing the metal", "Adsorption of SiH3 on the metals, nitrides and oxides that meet in selective deposition, changing the surface", "Adsorption of SiH3 on Ru(0001), changing how the surface is ended"], "definition": "The energy of the slab with one adsorbate, less those of the relaxed clean slab and the free adsorbate, so that a negative one means binding. It has no zero-point, thermal or spin–orbit term.", "method": "Plane-wave PAW DFT, with a dipole correction and Gaussian smearing of 0.2 eV, extrapolated to none. r²SCAN+rVV10 relaxed the slabs at a cutoff of 570 eV with a shifted 2×2 mesh, and their energies are single points with a shifted 3×3 mesh. rev-vdW-DF2, vdW-DF2 and RPBE each relaxed the lowest structure and its references again, with no search of its own (so a looser form may be lower in it) and with the slab scaled to its own lattice, at 510 eV (570 for vdW-DF2). The free adsorbate is in a box, at Γ with 0.01 eV of smearing. The DFT code's cutoffs are the middle of a smooth edge, and its single points have its search for lower electronic states. The slab's runs have no spin, and that with the adsorbate was tested for a magnetic state.", "slab": "The slab was cut from the bulk crystal, with 4 atomic layers. The lowest 2 are held at the bulk's places. Its cell has 64 Ru, and one adsorbate on one side, which is 0.99 per nm².", "search": "The learned potential PET-MAD with D3 and another learned potential proposed poses from 208 starts and 48 further moves. DFT took a few steps in 9 trials, and went on to relax 5. The search was for the whole molecule, and didn't look for its reactions, whose products may lie much lower. Starts were put in contact, so a barrier may lie between the gas and a structure here.", "known_errors": "Against 21 measured energies of atoms, CH₃, CO and NO on late transition metals, most at a higher coverage than ours, r²SCAN+rVV10 failed our check. It missed them by 0.55 eV on average (23% of their mean), always binding too strongly, and changes between like cases by 0.14 eV (38%). The other methods' errors in the energies were 20% in rev-vdW-DF2, 8% in vdW-DF2 and 8% in RPBE. For CO and NO alone r²SCAN+rVV10's error was 51%, and it put CO on another site on 4 of 5 metals where it is measured on top. None of those adsorbates had Si. Against the RPA on its own structures, on Cu, Ru, Mo and TiN, r²SCAN+rVV10 bound molecules more strongly by 0.42 eV on average (44%, in 38 cases), and atoms and radicals by 0.45 eV (12%, in 17). rev-vdW-DF2 did so by 21% and 13%. In 70 random cases, two searches that were at least as thorough as this one differed by over 0.05 eV in five (by up to 1.2 eV, or about 50%), and in a sixth only one of them found a minimum with the molecule whole. So a lower structure is missed in a few per cent or more. In 25 cases, 1.3 to 2 times the area moved the energy by 0.02 eV on average (1%), and 0.19 at most. On ten metallic faces two more held layers moved CO's and O's energies by 0.06 eV on average (2%), and by 0.13 at most.", "adsorption_energy_eV": {"r²SCAN+rVV10": -3.75, "rev-vdW-DF2": null, "vdW-DF2": -2.21, "RPBE": null}, "why_null": {"rev-vdW-DF2": "It didn't keep this form in that functional. It is split into Si (bonded to the surface's Ru) and 3 × H (bonded to the surface's Ru). Within the adsorbate 3 Si–H bonds opened.", "RPBE": "It didn't keep this form in that functional. It is split into SiH2 (bonded to the surface's Ru) and H (bonded to the surface's Ru). Within the adsorbate 1 Si–H bond opened."}, "agreement": "The 2 functionals agree on the sign. They span 1.54 eV, or 41% of r²SCAN+rVV10's value.", "lower_product_from_another_start": {"about": "So in r²SCAN+rVV10 the whole adsorbate is at best metastable. The barrier to this wasn't calculated and may be high, and other products may lie lower.", "binding": "It is split into SiH (bonded to the surface's Ru) and 2 × H (bonded to the surface's Ru). Within the adsorbate 2 Si–H bonds opened.", "energy_from_the_same_zero_eV": {"r²SCAN+rVV10": -4.73, "rev-vdW-DF2": -4.46, "vdW-DF2": -3.13, "RPBE": -3.75}}, "in_r²SCAN+rVV10": {"geometry": {"about": "A bond here is a distance within 0.4 Å of the sum of two covalent radii, or 0.3 Å with H.", "binding": "Its Si is bonded to 3 Ru of the surface; 3 of its H are each bonded to 1 Ru of the surface.", "bonds_to_the_surface": {"adsorbate Si (which had bonds to 3 H) to surface Ru": {"ang": [2.41, 2.42, 2.42], "bond_index_ICOBI": [0.43, 0.43, 0.43]}, "adsorbate H (which had bonds to 1 Si) to surface Ru": {"ang": [1.72, 1.72, 1.73], "bond_index_ICOBI": [0.33, 0.33, 0.33]}}, "height_of_its_lowest_Si_over_the_outermost_Ru_ang": 1.85, "its_most_changed_bonds_free_and_adsorbed_ang": {"Si–H": [[1.482, 1.727], [1.482, 1.727], [1.482, 1.724]]}, "angles_free_and_adsorbed_deg": {"at its bonded Si": [[111.5, 111.5, 111.5], [119.8, 119.8, 120.0]]}, "largest_move_in_the_slab_but_for_H_ang": {"Ru": 0.1}, "shortest_distance_to_its_periodic_images_ang": 7.8}, "parts_of_the_energy_eV": {"straining_the_slab": 0.22, "straining_the_adsorbate": 1.47, "joining_the_two_in_those_shapes": -5.44}, "rVV10's_term_within_the_whole_eV": -0.3, "bader_charges_e": {"net_on_the_adsorbate's_atoms": 0.14, "at_its_closest_bonds_before_and_after": {"adsorbate Si (which had bonds to 3 H)": [2.07, 1.3], "adsorbate H (which had bonds to 1 Si)": [-0.69, -0.39], "surface Ru": [-0.06, -0.12]}}, "dipole_of_the_free_adsorbate_debye": 0.02, "work_function_clean_and_covered_eV": [5.15, 5.01], "d_band_centre_of_the_clean_site_from_the_fermi_level_eV": {"Ru": -1.59}, "moments_muB": {"free_adsorbate": 1.0, "clean_slab": 0.0, "slab_with_the_adsorbate": 0.0, "of_which_on_the_adsorbate_by_hirshfeld": 0.0}, "vibrations": {"about": "Harmonic and unscaled. The slab is fixed but for atoms bonded to the adsorbate (unless 6.5 or more times as heavy as their partner), so some modes are partly the slab's. The zero-point change is with all of it fixed. The adsorbed list has only modes with over 12% of their kinetic energy on the adsorbate. Modes against the surface are rough, and those under 100 cm⁻¹ aren't listed.", "free_per_cm": [2242, 2241, 2203, 932, 931, 718], "adsorbed_per_cm": [1557, 1551, 1490, 831, 821, 601, 363, 281, 279, 271, 208, 204, 149, 149, 140, 100], "change_of_zero_point_energy_on_adsorption_eV": -0.07}, "structure": {"about": "In Å, from the slab's nearest atom, with z along the outward normal.", "cell_ang": [[10.788, 0.0, 0.0], [-5.394, 9.343, 0.0], [0.0, 0.0, 23.0]], "adsorbate": ["Si 1.41 0.82 1.78", "H -0.09 -0.05 1.72", "H 1.41 2.55 1.72", "H 2.90 -0.04 1.72"], "nearest_atoms_of_the_slab": ["Ru 0.00 0.00 0.00", "Ru 1.41 2.45 0.00", "Ru 2.82 0.01 -0.01", "Ru -2.65 0.04 -0.08", "Ru 0.05 4.72 -0.08", "Ru -1.29 -2.31 -0.08", "Ru 2.77 4.72 -0.08", "Ru 5.47 0.04 -0.08", "Ru 4.11 -2.31 -0.08", "Ru -1.31 2.39 -0.08", "Ru 1.41 -2.33 -0.08", "Ru 4.14 2.39 -0.08"]}}, "as_the_other_functionals_relaxed_it": {"vdW-DF2": {"lattice_longer_by_percent": 3.6, "binding": "3 of its H are each bonded to 1 Ru of the surface; its Si is bonded to 3 Ru of the surface.", "bond_from_its_H_to_Ru_ang": 1.75}}, "orbital_levels_from_the_vacuum_eV": {"about": "An empty level within 1.2 eV of the vacuum is left out.", "r²SCAN+rVV10": {"free_adsorbate": {"highest_filled": -5.62, "lowest_empty": -2.9}}}, "runs_below": "They are those on the slab with its adsorbate, and any that ran out of memory. The references' had like inputs, and are left out with their warnings. The first steps were stopped after six on purpose, which the DFT code can call a failure.", "run_times": ["relaxations with a learned potential, and not DFT (68 atoms): 21 s on one shared H100.", "search for poses with the learned potential PET-MAD-S 1.6.0 and D3 (68 atoms): 508 s on 16 vCPUs (AMD EPYC).", "r²SCAN+rVV10 first steps from several poses in the DFT code, 3 runs (68 atoms): 236 to 569 s each on 8 vCPUs (AMD EPYC).", "r²SCAN+rVV10 relaxation (68 atoms): 156 s on 8 vCPUs (AMD EPYC).", "r²SCAN+rVV10 forces at displaced structures, for vibrations, in the DFT code (68 atoms): 1,942 s on 8 vCPUs (AMD EPYC).", "r²SCAN+rVV10 single point (68 atoms): 1,325 s on 16 vCPUs (AMD EPYC).", "r²SCAN+rVV10 single point (68 atoms): 297 s on 8 vCPUs (AMD EPYC).", "rev-vdW-DF2 relaxation, 2 runs (68 atoms): 62 to 222 s each on 8 vCPUs (AMD EPYC).", "rev-vdW-DF2 single point, 2 runs (68 atoms): 96 to 106 s each on 8 vCPUs (Intel Xeon).", "vdW-DF2 relaxation, 2 runs (68 atoms): 76 to 99 s each on 8 vCPUs (AMD EPYC).", "vdW-DF2 single point, 2 runs (68 atoms): 89 to 144 s each on 8 vCPUs (AMD EPYC, Intel Xeon).", "RPBE relaxation, 2 runs (68 atoms): 50 to 160 s each on 8 vCPUs (AMD EPYC).", "RPBE single point, 2 runs (68 atoms): 59 to 87 s each on 8 vCPUs (AMD EPYC, Intel Xeon)."]}